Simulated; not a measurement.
{"formula": "NiIr2Se5", "space_group": "Cmcm", "property": "relaxed structure and formation energy", "method": {"name": "r²SCAN+rVV10", "program": "dft", "known_error": "On layered crystals in our tests, it missed measured formation enthalpies by 0.08 eV per atom and volumes by 1.9% on average. Its competing phases and elements may have used any of our builds. Put on one zero, their energies agreed within 0.13 meV per atom in nine of ten, but about one magnetic run in fifty ended in another state."}, "notes": ["A learned potential took the relaxation's first steps, and DFT finished it. No distortion of lower symmetry was looked for, except any that an order of spins or orbitals brings, so the crystal may be unstable against one.", "The values with spin–orbit coupling rest on a further run, with no atom moved and the spins started along c. All the others leave it out.", "The hull is built from a list of measured and predicted phases of these elements, in the same method. Most of those were relaxed by a learned potential and then loosely by DFT, which in a few left the potential's cell as it was.", "In our tests the cohesive energies of 22 transition metals missed by 0.4 eV per atom on average, and a compound carries its elements' errors in proportion.", "The states at the Fermi level are averaged over about 0.1 eV.", "A label such as Se1 counts that element's sites, in the structure's order.", "The formation energy is relative to ferromagnetic fcc Ni, fcc Ir and trigonal Se.", "Our list of phases has no other structure of this formula, so none was compared.", "Without a U, r²SCAN+rVV10 can turn an insulating sulfide or selenide with moments into a metal, as r²SCAN did GaV₄S₈ in our tests, though most such metals had no gap in HSE06 either.", "r²SCAN+rVV10 can give a metal moments that are too large, or that the real one lacks, and can choose the wrong order."], "values": {"formation_energy_eV_per_atom": -0.281, "energy_above_hull_meV_per_atom": 120, "cohesive_energy_eV_per_atom": 4.48, "band_gap_eV": 0.0, "states_at_fermi_level_per_eV_per_atom": 0.48, "unenhanced_sommerfeld_coefficient_mJ_per_K2_per_mol_of_atoms": 1.12, "density_g_per_cm3": 8.32, "volume_Å3_per_atom": 20.91, "magnetic_order": "antiferromagnetic", "kind_of_order_is_decided_in_this_method": true, "net_moment_μB_per_formula_unit": 0.0, "formation_energy_with_spin_orbit_eV_per_atom": -0.279, "band_gap_with_spin_orbit_eV": 0.0, "states_at_fermi_level_with_spin_orbit_per_eV_per_atom": 0.6, "dimensions_of_bonding": 2, "is_polar": false, "nearest_neighbours_Å": {"Ni–Se": 2.23, "Ir–Se": 2.5}, "neighbours": {"Ni": "4 Se (2 at 2.23 and 2 at 2.37 Å) and 4 Ir at 2.84 Å [NiSe₄ tetrahedron, angles 98 to 115°]", "Ir": "6 Se (5 at 2.50 and 1 at 2.57 Å) and 2 Ni at 2.84 Å [IrSe₆ octahedron, angles 83 to 100°]", "Se1": "2 Ni at 2.37 Å and 2 Ir at 2.57 Å", "Se2": "1 Ni at 2.23 Å and 2 Ir at 2.50 Å", "Se3": "3 Ir at 2.50 Å"}, "shortest_distances_of_other_pairs_Å": {"Ni–Ni": 3.6, "Ir–Ir": 3.6}, "lowest_mixture_of_other_formulas": [{"formula": "IrSe2", "space_group": "Pnma", "share_of_atoms": 0.75, "formation_energy_eV_per_atom": -0.414, "structure_is_from": "the Materials Project"}, {"formula": "NiSe", "space_group": "P6_3/mmc", "share_of_atoms": 0.25, "formation_energy_eV_per_atom": -0.36, "structure_is_from": "the Materials Project"}], "energy_above_that_mixture_meV_per_atom": 120}, "structure": {"cell": {"a": 3.601, "b": 12.258, "c": 15.158}, "sites": [["Ni", "4c", 0, 0.2024, 0.25], ["Ir", "8f", 0, 0.2814, 0.6057], ["Se", "4c", 0, 0.8278, 0.25], ["Se", "8f", 0, 0.0834, 0.1384], ["Se", "8f", 0, 0.3428, 0.0514]], "relaxed_in": "r²SCAN+rVV10", "before_relaxation": {"source": "a calculated one from the Open Quantum Materials Database", "space_group": "Cmcm", "cell": {"a": 3.661, "b": 12.498, "c": 15.485}, "sites": [["Ni", "4c", 0, 0.2053, 0.25], ["Ir", "8f", 0, 0.2812, 0.6046], ["Se", "4c", 0, 0.8245, 0.25], ["Se", "8f", 0, 0.088, 0.1389], ["Se", "8f", 0, 0.3399, 0.0508]]}}, "notes_on_the_results": {"notes": ["Through its 4 Se, Ni shares edges with 4 Ir, and corners with 2 Ni (Ni–Se–Ni 99°). Through its 6 Se, Ir shares edges with 2 Ni and 4 Ir, and a corner with 1 Ir (Ir–Se–Ir 117°).", "The strongest bonds, judged by their lengths, form layers, and the shortest contact between those is Se–Se at 3.56 Å."]}, "run_times": {"relaxation_and_ground_state": ["The learned potential PET-OMat, first guess at the structure, which DFT may not use (16 atoms): 9 s on 4 vCPUs (AMD EPYC).", "r²SCAN+rVV10 single point (16 atoms, 40 k-points, spin-polarised): 31 s on 4 vCPUs (AMD EPYC).", "r²SCAN+rVV10 single point, 11 runs (light settings): from 10 s (16 atoms, 225 k-points) to 5.1 min (64 atoms, 40 k-points, spin-polarised) on 16 vCPUs (AMD EPYC), summing to 12 min.", "r²SCAN+rVV10 relaxation, 4 runs (16 atoms, spin-polarised): from 35 s (180 k-points, 2 steps) to 96 s (324 k-points, 5 steps) on 16 vCPUs (AMD EPYC), summing to 4.3 min.", "r²SCAN+rVV10 single point with band energies (16 atoms, 324 k-points, bands at 150 k-points, spin-polarised): 1.7 min on 16 vCPUs (AMD EPYC).", "r²SCAN+rVV10 single point with density of states (16 atoms, 54 k-points, 432-point k-mesh for the density of states, spin-polarised): 44 s on 16 vCPUs (AMD EPYC).", "r²SCAN+rVV10+SOC single point with density of states (16 atoms, 54 k-points, 432-point k-mesh for the density of states): 3.4 min on 16 vCPUs (AMD EPYC).", "Together these used 6.1 vCPU-hours."]}}